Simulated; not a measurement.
{"molecule": "InF3(CO)", "what": "The cross section and rate for the ionisation of carbonyltrifluoroindium by electrons, with its polarisability, in the gas", "formula": "CF3InO", "ligands": {"CO": "carbonyl"}, "about": "Each species is calculated as one molecule in vacuum, in its lowest form found. Molecules are chosen to fill series, and some have never been made.", "series": ["The ions of MF3(CO), in the gas", "The ions of In(CO)X3, in the gas", "The ions of InF3L (L neutral), in the gas"], "method": {"structure": "The lowest form found of the neutral, a singlet, from starts that the learned potential OrbMol-v2 proposed. It was relaxed in ωB97X-D3(BJ), in PySCF.", "cross_section": "The binary-encounter-Bethe (BEB) model of Kim and Rudd (Phys. Rev. A 50, 3954), a formula with no fitted constant, on the binding and kinetic energies of Hartree–Fock orbitals from PySCF 2.15.1. Those are in def2-TZVP. The level with the largest share (98%) of the orbital that ωB97X-D3(BJ)'s ion lacks is moved to ωB97M-V's vertical ionisation energy, as is any that lies above that, and the others keep Hartree–Fock's energies, which are often too deep. The rates depend strongly on those levels, so they're rougher than the peak. It's the total over all the ions that a collision gives, but leaves out excitation followed by autoionisation. Orbitals of like energies are listed together. Atoms beyond Ne have that basis uncontracted, and SBKJC core potentials, after Huo and Kim (Chem. Phys. Lett. 319, 576). Ionisation from those cores is left out.", "on_G₀W₀'s_levels": "The same sum, on ωB97X-D3(BJ)'s orbitals in that basis, with their binding energies from PySCF's G₀W₀ (density-fitted, by analytic continuation), and with no level moved. Each estimates a band of the photoelectron spectrum, without spin–orbit coupling, though beyond about 20 eV a real band often breaks up into satellites. Levels that DFT puts deeper than 40 eV only keep DFT's energies, and are marked so. A level's make-up is Löwdin's, in the free atoms' orbitals.", "dipole_and_polarisability": "ωB97M-V without its VV10 term, in PySCF, with all electrons in x2c-TZVPPall and diffuse functions. The polarisability is the electronic part alone, from the dipole in small static fields."}, "checks_against_measurements": ["On 13 measured peak cross sections of main-group molecules (etchants, CO2 and halides of Si, Ga, Ge and Sn), BEB on Hartree–Fock's levels is off by a mean of 1.54 Å² (20.6%), and it misses the limits that were set beforehand (20% in values, 50% in their differences, and 85% of those with the right sign). Its mean signed error is -9.8%, and its largest is 3.71 Å². Its differences between related molecules are 38% off, and 10 of the 11 that are clearly not zero have the right sign. On those 13, BEB on G₀W₀'s levels is off by 22.7%, and misses the limits too. On 7 more (alcohols, oxides of nitrogen and C2H2), which are too few to judge, the two are off by 12.5% and 20.6%, or 16.1% and 19.5% with a rough value for SiMe4.", "The rates, and the cross sections away from the peak, aren't checked.", "On 240 measured photoelectron bands up to 20 eV, of 50 small closed-shell molecules with no metal (matched in order), G₀W₀ is off by a mean of 0.24 eV (1.6%) and at most 1.0 eV, which passes the limit of 3% that was set beforehand. On 58 measured first bands of closed shells, many with heavy atoms, G₀W₀ is off by a mean of 0.15 eV (1.3%) and at most 0.5 eV, which passes the limit of 3% that was set beforehand. Radicals' aren't checked.", "On 16 measured polarisabilities (of hydrides, halides, three metallocenes and OsO4), ωB97M-V is off by a mean of 0.31 Å³ (3.6%), which passes the limit of 6% that was set beforehand, as do its trends. It had no case like this one, so this counts as unchecked."], "vertical_ionisation_energy_eV": {"ωB97M-V": 13.47, "PBE0-D3(BJ)": 12.89, "r²SCAN-D4": 12.36, "B2GP-PLYP-D3(BJ)": 13.49, "CCSD(T)": 13.76}, "Hartree–Fock_orbitals_[binding_eV,kinetic_eV,electrons]": [[15.8, 88.5, 4, "moved to the ionisation energy"], [16.3, 82.4, 8], [16.9, 78.2, 4], [17.4, 69.3, 2], [19.3, 48.7, 2], [19.5, 54.4, 4], [23.9, 72.5, 2], [29.7, 122.2, 10], [41.3, 104.0, 6], [43.7, 79.2, 2], [99.1, 89.5, 6], [146.3, 59.6, 2], [311.6, 436.2, 2], [564.6, 794.4, 2], [714.1, 1013.4, 6]], "BEB_cross_section_Å²": {"15 eV": 0.102, "20 eV": 1.01, "30 eV": 3.51, "50 eV": 6.6, "70 eV": 7.99, "100 eV": 8.69, "200 eV": 8.15, "500 eV": 5.5, "1000 eV": 3.54}, "its_peak": {"eV": 118, "Å²": 8.77}, "BEB_rate_coefficient_for_Maxwellian_electrons_m³_per_s": {"kT = 2 eV": {"value": 2.2e-17, "with_the_methods'_highest_and_lowest_ionisation_energies": [1.9e-17, 3.4e-17]}, "kT = 3 eV": {"value": 3.5e-16, "with_the_methods'_highest_and_lowest_ionisation_energies": [3.3e-16, 4.6e-16]}, "kT = 5 eV": {"value": 4.1e-15, "with_the_methods'_highest_and_lowest_ionisation_energies": [4e-15, 4.7e-15]}, "kT = 10 eV": {"value": 3.4e-14, "with_the_methods'_highest_and_lowest_ionisation_energies": [3.3e-14, 3.6e-14]}}, "on_G₀W₀'s_levels": {"G₀W₀_levels_[binding_eV,kinetic_eV,electrons,make-up]": [[13.8, 90.3, 4, "96% F 2p"], [14.1, 84.0, 8, "96% F 2p"], [14.8, 78.9, 4, "93% F 2p"], [15.7, 68.1, 2, "60% F 2p"], [17.7, 48.4, 2, "23% C 2p, 23% C 2s"], [18.9, 55.9, 4, "70% O 2p, 27% C 2p"], [21.7, 73.0, 2, "59% O 2p, 21% O 2s"], [26.3, 120.8, 10, "96% In 4d"], [35.3, 104.7, 6, "90% F 2s"], [37.9, 80.5, 2, "57% O 2s"], [86.5, 89.7, 6, "100% In 4p", "DFT's"], [129.6, 60.4, 2, "100% In 4s", "DFT's"], [285.0, 435.4, 2, "99% C 1s", "DFT's"], [527.9, 793.7, 2, "100% O 1s", "DFT's"], [672.6, 1012.9, 6, "100% F 1s", "DFT's"]], "BEB_cross_section_Å²": {"15 eV": 0.191, "20 eV": 1.67, "30 eV": 4.59, "50 eV": 8.03, "70 eV": 9.48, "100 eV": 10.2, "200 eV": 9.35, "500 eV": 6.24, "1000 eV": 3.99}, "its_peak": {"eV": 112, "Å²": 10.2}, "BEB_rate_coefficient_for_Maxwellian_electrons_m³_per_s": {"kT = 2 eV": 3.9e-17, "kT = 3 eV": 5.8e-16, "kT = 5 eV": 6e-15, "kT = 10 eV": 4.4e-14}, "agreement": "Its first level, at 13.75 eV, is 2% above ωB97M-V's vertical ionisation energy without its spin–orbit shift. Its peak is 16% above that on Hartree–Fock's levels, and its rate at kT = 3 eV is 64% above theirs."}, "in_ωB97M-V": {"dipole_moment_D": 2.95, "mean_polarisability_Å³": 6.4}, "atoms_in_ωB97X-D3(BJ)_Å": "In 0.000 0.000 0.000; F 0.031 -1.071 -1.611; F -1.462 1.232 0.294; F 1.162 -0.467 1.475; C 1.539 1.762 -0.906; O 2.222 2.549 -1.308", "run_times": ["ωB97X-D3(BJ) relaxations of a neutral species, with its vibrations, and its single points in four functionals and with spin–orbit coupling, and its ions at that structure, its Hartree–Fock orbitals and its dipole in small fields, in PySCF (6 atoms): 577 s on 4 vCPUs (Intel Xeon).", "ωB97X-D3(BJ) single points of a neutral and its cation, with the neutral's Hartree–Fock orbitals and G0W0 levels, in PySCF (6 atoms): 42 s on 4 vCPUs (Intel Xeon)."]}